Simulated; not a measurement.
{"step": "Hf(HBr)(NH2)Br* → Hf(NH2)Br* + HBr*", "face": "HfN(100)", "about": "Part of a network of reactions for the thermal atomic layer deposition of HfN on itself. The slab was cut from the crystal at rev-vdW-DF2's lattice (a = 4.529 Å), and is 6.9 Å thick, with its lowest 50% of atoms held and Hf and N outermost. In rev-vdW-DF2 it had the lowest surface energy of 6 endings with the film's own formula, of 6 low-index faces that aren't polar, each in its smallest cell. In rev-vdW-DF2's tests of this slab with Cl, CO and an adatom, a finer k-mesh than the energies' moved an energy of adsorption by up to 0.02 eV (1.1%), a wider cell (where the site was the same) by 0.01 eV (0.6%), and more held layers by 0.07 eV (3.0%), where the percentages are of those energies' mean size. Its low work function can bring the program's warning of density in the vacuum, but 7.5 Å more vacuum moved the energies of NH₃, NH₂ and Br by at most 0.001 eV (0.1% of their binding). Vibrations are taken on a rigid slab, so by the reduced mass the stretch of a bond to one of its N, other than H's, can be a quarter or more too low.", "method": "Plane-wave PAW DFT in our DFT code. rev-vdW-DF2 made the structures and vibrations, from starts that learned potentials proposed, and r²SCAN+rVV10, optB88-vdW and RPBE are single points on those structures. optB88-vdW is close kin to rev-vdW-DF2, so their agreement shows little, and RPBE has no dispersion, so it binds large fragments too weakly. A star marks what is adsorbed. Each fragment is alone in its cell on a clean face, where a film that grows is crowded and rough. Energies are electronic, with no zero-point energy unless they say so. The slab is Hf40N40, with its lowest 40 atoms held, in a cell of 1.03 nm² by 25 Å, with a dipole correction. Its k-mesh is 2×2 shifted for structures and 3×3 for energies, which are extrapolated from a Gaussian smearing of 0.2 eV. Each energy had a search for lower electronic states. rev-vdW-DF2's also tested for a magnet, and the other methods have spin only where it found one. Wavenumbers are with the slab held still, so by the reduced mass the stretch of a bond to one of its atoms is too low, by up to about half where that atom is much the lighter. Reactants and products are each at their lowest found, and apart, from runs that aren't among those timed here. Atoms count as bonded within 1.22 times the sum of their covalent radii plus 0.1 Å, and hollows of different stacking aren't told apart.", "search": "The learned potential PET-MAD began 18 scans and 40 guesses with the bonds half made, and refined the lowest, which it also tried at 24 other places. Another learned potential climbed from 32 copies of the lowest tops. DFT tried 2 of the lowest paths, and a lower one may exist. Moves between sites and conformers are taken to be faster than the step. One calculator jumped between all these structures, which is the likely cause of any warning on its trajectory's energy.", "known_errors": ["Against 15 barriers of small molecules on Ru, Rh, Ir and NiAl, derived from measurements (three are those of functionals that match molecular beams, one of them RPBE), the mean absolute error was 0.41 eV (46% of the mean size) in rev-vdW-DF2, 0.50 (55%) in r²SCAN+rVV10, 0.35 (39%) in optB88-vdW and 0.16 (18%) in RPBE. On average rev-vdW-DF2 put the 7 from the gas 0.56 eV (77%) too low, the 5 splittings on the surface 0.29 eV (31%) too low and the 3 recombinations 0.28 eV (22%) too high. In rev-vdW-DF2, 29 differences between them of over 0.2 eV (0.87 on average) were 58% off, and 86% had the right sign. So rev-vdW-DF2 missed our pass mark (0.2 eV and 25%, with differences under 50% off and 85% right in sign). RPBE met it. Trends between faces are barely tested. No measured case had a halogen, a precursor or a large ligand, or was on Mo or a silicide.", "In all 26 whole reactions that were checked against tabulated enthalpies (of metal halides, carbonyls and RuO₄), all four methods put the way from the gaseous precursor to the film too far uphill, by a mean 1.6 to 1.9 eV a molecule (47% to 57% of the mean size). Their spread doesn't show this error, and how it's shared among the steps is unknown.", "A random 162 steps were searched again on PET-MAD alone, about three times as hard and from another seed. In rev-vdW-DF2 its top was over 0.1 eV lower (about 14% of a typical barrier) in 24, and that much higher in 11. Only 10 of the lower ones were converged saddles that lead to the products, and those were at most 0.5 eV lower.", "As a test of the program alone, VASP made r²SCAN+rVV10 single points on the same structures for 1099 steps of smaller fragments without spin. Its barriers differed from our DFT code's by a mean 0.004 eV (0.6% of their mean size), and by at most 0.03."], "outcome": "On the lowest proposed path DFT couldn't converge this step's saddle, so the barrier is only an estimate, which may be too high or too low. The top is no stationary point: DFT relaxed it with its reacting coordinates held where PET-MAD's path was highest, and with springs on any other bond within the adsorbate that was about to part. ", "in_rev-vdW-DF2": {"apart": {"Hf(HBr)(NH2)Br*": "Hf to 4 Hf and 1 N; Br to 1 Hf; N to 1 Hf", "Hf(NH2)Br*": "Hf to 4 Hf and 1 N; Br to 1 Hf; N to 1 Hf"}, "at_the_top": {"bonds_to_the_slab_Å": {"Hf1–N(s)": [2.07], "Hf1–Hf(s)": [3.1, 3.11, 3.13, 3.14], "Br4–Hf(s)": [2.86], "N5–Hf(s)": [2.32]}, "own_bonds_Å": {"Br2–H3": 1.48, "Hf1–Br4": 2.63, "Hf1–N5": 2.15, "N5–H6": 1.03, "N5–H7": 1.03}, "bader_charge_e": -0.38, "bader_charges_e": {"Hf1": 1.16, "Br2": -0.24, "H3": 0.06, "Br4": -0.7, "N5": -1.35, "H6": 0.34, "H7": 0.35}, "work_function_eV": {"clean": 2.87, "with_it": 3.06}, "d_band_centre_of_the_bonded_atoms_when_clean_eV": 1.44, "largest_move_of_a_slab_atom_Å": 0.13, "wavenumbers_cm-1": "17i 3 33 47 72 72 97 134 156 195 249 265 315 454 484 597 623 1457 2024 3314 3395", "structure_Å": "Hf1 0.00 0.00 2.04; Br2 1.59 3.06 3.50; H3 2.04 3.95 4.60; Br4 -2.26 1.10 2.80; N5 1.91 -0.95 2.29; H6 1.92 -1.90 2.70; H7 2.65 -0.41 2.75; Hf(s) 2.08 -1.02 -0.02; Hf(s) -1.04 -2.05 -0.04; Hf(s) 1.04 2.09 -0.04; Hf(s) -2.08 1.06 -0.05; N(s) 0.00 0.02 -0.02"}}, "notes": ["HBr* has no energy, as it relaxed to Br* + H*."], "doubts": ["Some of these results are doubtful; see the notes after them."], "notes_on_the_results": {"doubts": ["No minimum was found for HBr on this face, so the barrier leaves out the products. With HBr as a gas they lie 0.42 eV above the reactants in rev-vdW-DF2, and 0.30 eV above this top, so freeing it takes at least that much more."]}, "run_times": ["a search for a fragment's poses with the learned potential PET-MAD (87 atoms): 468 s on 16 vCPUs (AMD EPYC).", "a search for a step's saddles with the learned potential PET-MAD (87 atoms): 1,829 s on 16 vCPUs (Intel Xeon).", "rev-vdW-DF2 search for a saddle and its ends in our DFT code, with the learned potential PET-MAD choosing the steps, 2 runs (87 atoms): 1,144 to 5,589 s each on 16 vCPUs (AMD EPYC).", "rev-vdW-DF2 relaxation of a slab in our DFT code (80 atoms): 41 s on 16 vCPUs (AMD EPYC).", "rev-vdW-DF2 single point on a slab in our DFT code, with a search for lower electronic states, 3 runs (80 to 87 atoms): 50 to 945 s each on 16 vCPUs (AMD EPYC, Intel Xeon).", "r²SCAN+rVV10 single point on a slab in our DFT code, with a search for lower electronic states, 2 runs (80 to 87 atoms): 185 to 698 s each on 16 vCPUs (AMD EPYC, Intel Xeon).", "optB88-vdW single point on a slab in our DFT code, with a search for lower electronic states, 2 runs (80 to 87 atoms): 68 to 378 s each on 16 vCPUs (AMD EPYC, Intel Xeon).", "RPBE single point on a slab in our DFT code, with a search for lower electronic states, 2 runs (80 to 87 atoms): 59 to 60 s each on 16 vCPUs (AMD EPYC).", "searches for saddles and their ends with a learned potential, and not DFT (87 atoms): 11 s on one shared H100.", "rev-vdW-DF2 force constants of an adsorbate by finite differences in our DFT code, 2 runs (87 atoms): 304 to 574 s each on 16 vCPUs (AMD EPYC)."]}